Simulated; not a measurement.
{"formula": "Sc3AuZn2", "space_group": "P4/mmm", "property": "orbital make-up of the electronic states", "method": {"name": "r²SCAN, with Löwdin's projections of the states", "program": "our DFT code", "known_error": "In our tests on 61 crystals, our DFT code and VASP agreed within 0.05 eV on a centre and 1 point on a share nine times in ten, but another choice of orbitals often changes a share by 10 to 60% of itself, and typically moves a centre by 0.1 eV, or by 0.3 for an early metal's d and 0.7 for a metal's p."}, "notes": ["Our DFT code projects the states on free atoms' orbitals, made orthogonal by Löwdin's method, and our own script averages over energy, so counts and shares are approximate.", "A shell's centre is the mean energy of the middle 80% of its filled states, over all its element's atoms, and its marks are the means around their 10% and 90% points. Its count includes its share of the bonds, so a formally empty shell has one too.", "In our tests against measurement (in arXiv:1505.05245 and arXiv:2007.11150), r²SCAN put the d states of Zn and Cd 1.6 to 3.2 eV too high.", "Energies are from the Fermi level, and states are counted down to −12 eV, or −17 for Sc 3d and Zn 3d. A shell may have gaps between its marks, so its centre is a mean and needn't be a level. Weight in a distant band can pull a mark far out, and the centre too.", "Densities of states are of both spins, and are converged to about 5%, except beside narrow peaks and in dips. Those at the Fermi level are averaged over about 0.1 eV, so beside a steep edge they take in its tail.", "The rest of the states lies in shells that aren't named, such as most elements' outer s, or in no orbital, as between the atoms. Most metals' empty p shells aren't projected on, so their neighbours' counts and shares take in part of that weight.", "The d shell of Sc is wide enough to take in part of the neighbours' states, so its weight in the filled states and at the Fermi level can be too high.", "These states are calculated without spin–orbit coupling, which would split Au 5d."], "structure": {"cell": {"a": 3.353, "c": 10.008}, "sites": [["Sc", "1a", 0, 0, 0], ["Sc", "2g", 0, 0, 0.3304], ["Au", "1d", 0.5, 0.5, 0.5], ["Zn", "2h", 0.5, 0.5, 0.1607]], "relaxed_in": "r²SCAN", "starting_structure": "a calculated one from the Alexandria database"}, "values": {"filled_shells": {"Sc 3d": {"electrons_per_atom": 2.1, "centre_eV": -1.82, "lower_mark_eV": -5.3, "upper_mark_eV": -0.2}, "Au 5d": {"electrons_per_atom": 9.6, "centre_eV": -5.25, "lower_mark_eV": -5.9, "upper_mark_eV": -4.2}, "Zn 3d": {"electrons_per_atom": 9.9, "centre_eV": -7.27, "lower_mark_eV": -7.4, "upper_mark_eV": -7.1}}, "states_at_the_fermi_level_per_eV_per_atom": 0.66, "mean_states_per_eV_per_atom_in_ranges_from_the_fermi_level": {"−1.5 to 0 eV": 0.62, "−0.3 to 0 eV": 0.64, "0 to 0.3 eV": 0.67, "0 to 1.5 eV": 0.92}, "shares_at_the_fermi_level_percent": {"Sc 3d": 74, "Au 5d": 2, "Zn 3d": 1, "the rest": 23}, "states_at_the_fermi_level_per_eV_per_atom_of_its_element": {"Sc 3d": 0.98, "Au 5d": 0.077, "Zn 3d": 0.018}}, "ground_state": {"method": "r²SCAN", "program": "our DFT code", "energy_above_hull_meV_per_atom": 4, "magnetic_order": "none"}, "notes_on_the_results": {"notes": ["Within 1.5 eV of the Fermi level the density of states, per eV and atom and averaged over about 0.1 eV, is highest (1.38) at +1.25 eV. Within 1.5 eV of the Fermi level it is lowest (0.54) at +0.85 eV."]}, "run_times": {"this_property": ["Our DFT code, r²SCAN single point with density of states (6 atoms, 484 k-points, 2,800-point k-mesh for the density of states): 62 s on 4 vCPUs (Intel Xeon)."]}}